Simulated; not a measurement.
{"formula": "Y4MgSe7", "space_group": "Cm", "property": "orbital make-up of the electronic states", "method": {"name": "r²SCAN+rVV10, with Löwdin's projections of the states", "program": "our DFT code", "known_error": "In our tests on 61 crystals, our DFT code and VASP agreed within 0.05 eV on a centre and 1 point on a share nine times in ten, but another choice of orbitals often changes a share by 10 to 60% of itself, and typically moves a centre by 0.1 eV, or by 0.3 for an early metal's d and 0.7 for a metal's p."}, "notes": ["Our DFT code projects the states on free atoms' orbitals, made orthogonal by Löwdin's method, and our own script averages over energy, so counts and shares are approximate.", "A shell's centre is the mean energy of the middle 80% of its filled states, over all its element's atoms, and its marks are the means around their 10% and 90% points. Its count includes its share of the bonds, so a formally empty shell has one too.", "Energies are from the valence-band top, and states are counted down to −17 eV. A shell may have gaps between its marks, so its centre is a mean and needn't be a level. Weight in a distant band can pull a mark far out, and the centre too.", "The shares of the highest filled and the lowest empty state are means over any states that are degenerate with them. Those within 0.3 eV can differ, since a flatter band nearby can outweigh that state.", "The rest of the states lies in shells that aren't named, such as most elements' outer s, or in no orbital, as between the atoms. Most metals' empty p shells aren't projected on, so their neighbours' counts and shares take in part of that weight.", "The d shell of Y is wide enough to take in part of the neighbours' states, so its weight in the filled states can be too high.", "These states are calculated without spin–orbit coupling, which would split Se 4p."], "caution": "The crystal's structure or ground state is in some doubt; see the notes after the results.", "structure": {"cell": {"a": 13.087, "b": 3.947, "c": 11.987, "beta": 105.2}, "sites": [["Y", "2a", 0, 0, 0], ["Y", "2a", 0.1191, 0, 0.4373], ["Y", "2a", 0.3066, 0, 0.2003], ["Y", "2a", 0.693, 0, 0.7956], ["Mg", "2a", 0.8896, 0, 0.583], ["Se", "2a", 0.0361, 0, 0.7827], ["Se", "2a", 0.2728, 0, 0.6521], ["Se", "2a", 0.3386, 0, 0.9531], ["Se", "2a", 0.507, 0, 0.5177], ["Se", "2a", 0.6611, 0, 0.056], ["Se", "2a", 0.7492, 0, 0.3647], ["Se", "2a", 0.9657, 0, 0.2215]], "relaxed_in": "r²SCAN+rVV10", "starting_structure": "a calculated one from the Alexandria database"}, "values": {"filled_shells": {"Y 4d": {"electrons_per_atom": 1.8, "centre_eV": null, "lower_mark_eV": null, "upper_mark_eV": -1.3}, "Se 4p": {"electrons_per_atom": 4.8, "centre_eV": -2.38, "lower_mark_eV": -4.0, "upper_mark_eV": -1.0}}, "shares_within_0.3_eV_of_the_valence_band_top_percent": {"Se 4p": 93, "Y 4d": 4, "the rest": 3}, "shares_within_0.3_eV_of_the_conduction_band_bottom_percent": {"Y 4d": 82, "Se 4p": 12, "the rest": 6}, "shares_of_the_highest_filled_state_percent": {"Se 4p": 95, "Y 4d": 3, "the rest": 3}, "shares_of_the_lowest_empty_state_percent": {"Y 4d": 81, "Se 4p": 12, "the rest": 7}}, "ground_state": {"method": "r²SCAN+rVV10", "program": "our DFT code", "energy_above_hull_meV_per_atom": 15, "magnetic_order": "none"}, "notes_on_the_results": {"notes": ["Part of Y 4d lies far down, among the s bands, which pull its lower mark down to −11.3 eV, and can pull its centre too, which comes out at −3.41 eV, so neither is given as a value.", "The remaining notes are on the crystal's structure and ground state.", "At its size, the gap in r²SCAN+rVV10 is typically 20 to 40% too narrow, by our tests, and can be under half the real one."]}, "run_times": {"this_property": ["Our DFT code, r²SCAN+rVV10 single point with density of states (12 atoms, 192 k-points, 1,125-point k-mesh for the density of states): 3.5 min on 16 vCPUs (AMD EPYC)."]}}